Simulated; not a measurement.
{"kind": "a ferroelectric domain wall's energy and its barrier to moving", "material": "BN", "phase": "wurtzite (P6₃mc), whose non-polar parent has flat hexagonal layers. That phase is assumed, and needn't be the stable one, nor switch in practice", "condition": "a bulk crystal strained across its polar axis, by −2% in both directions, with c relaxed, as in a film", "wall": "180° wall on (11-20), the armchair inversion boundary", "method": "Plane-wave PAW DFT at 0 K, with no applied field and no zero-point energy, in our DFT code, whose builds are named with the runs below. The main method is r²SCAN+rVV10, on whose forces the structures were relaxed. The periodic cell has 60 sites and two walls, and is 19 Å long. Its first two vectors are the single domain's, and its third was free, under that domain's own stress, so that the energies are enthalpies. The two domains were joined at a plane and relaxed, from 3 starts. The learned potential PET-MAD then relaxed 15 shaken or shifted copies of one wall, and found no other low form that passed our tests. The step is a climbing elastic band of 7 images, on which one wall moves by 1.25 Å to its next like place, everywhere at once. PET-MAD relaxed 4 starting paths, and DFT 2 of them, with steps that the potential proposed. All that was done again in r²SCAN and PBEsol, each from its own relaxed crystal. The values in LDA and HSE06 are single points on the main method's structures, stretched to each one's own lattice, which tend to agree better than separate relaxations would. Our DFT code's energies are on a 5×4×1 k-mesh through Γ, where the relaxations had it shifted, at a cutoff of 540 eV (510 in HSE06). Its search for lower electronic states was on for each of those points, which were closed shells, without spin. A real wall moves far more easily, by small nuclei and with the help of heat.", "numerical_checks": "In a few early wurtzites and PbTiO₃, VASP's wall energies and barriers on the same structures lay within 3% of these. In 19 walls a search three times as wide changed no energy by over 0.1%, and lowered no barrier by over 3.4 mJ/m² (7%). In short cells of 17 wurtzites and PbTiO₃ the RPA's wall energies lay 3 to 14% over r²SCAN's, and its barriers within 9%. In AgI, CuI and CuBr its energies were 25 to 290% higher, and its barriers up to 41%. In nine fluorites its energies lay within 3%, but for the Pbca wall's, which were about 10 mJ/m² (35 to 71%) lower, and its barriers were up to 54% higher. In longer cells GaN's values moved by under 1%, and the energy and barrier of PbTiO₃'s 90° wall by 1.5 and 11%.", "series": ["The 180° wall on (11-20), the armchair inversion boundary, in bulk BN that is strained across its polar axis, changing the biaxial strain"], "lab_check": "No measured barrier or binding energy was found, nor any directly measured wall energy, so those are unchecked. The main method met five of six marks on walls' structure and gap, which were set beforehand. At GaN's (10-10) wall one domain's Ga layers lie 7.5 pm along c from the other's N layers, against a measured 8 ± 1 (7% less), and the wall expands by 4.7 pm, against 0 ± 4, which is the miss (1.7% of the planes' spacing; Labat et al., doi:10.1021/acsnano.5b03857). That plane is lower than (11-20), as is seen. The gap there is unchanged within 0.4%, where luminescence suggests a fall of 0.55% (arXiv:1607.04036). That met its mark only barely, so small changes of a gap shouldn't be trusted. In GaN with 31% Sc, the steps between facing columns are 2% larger for the metals, and 15% smaller for N, than those imaged in a film that its authors modelled at that share (arXiv:2312.08645).", "wall_energy_mJ_per_m2": {"r²SCAN+rVV10": 1039.4, "r²SCAN": 1009.9, "PBEsol": 1033.2, "LDA": 1092.5, "HSE06": 1036.7}, "barrier_to_one_step_mJ_per_m2": {"r²SCAN+rVV10": 1001.8, "r²SCAN": 999.1, "PBEsol": 994.6, "LDA": 1044.4, "HSE06": 1055.9}, "agreement": "The methods agree on the sign of the wall's energy, and span 8% of the largest value. The methods agree on the sign of the barrier, and span 6% of the largest value.", "frame": "The wall lies in the xy plane, with the domain A above it and B below, and a step moves it upwards, so that B grows. From the non-polar parent, A's cations are shifted against its anions towards +x, and B's towards −x, and at a 90° wall both towards +z as well. A row is a line of atoms along x.", "in_r²SCAN+rVV10": {"single_domain": {"lattice_Å": {"a": 2.491, "c": 4.214}, "tensile_stress_GPa": {"a": -24.4, "c": 0.0}, "change_of_polarisation_as_the_wall_passes_by_Berry_phases_µC_per_cm2": 440.2}, "expansion_across_the_wall_pm": 2, "offset_of_A's_cation_lattice_from_B's_along_x_and_y_pm": [68, 0], "rows_across_the_wall": {"columns": "element, height above the wall (Å), shift along x (Å) from the middle of its three anions in the basal plane and the two along c", "rows": ["B -4.4 -0.531", "B -4.4 -0.530", "B -3.1 -0.531", "B -3.1 -0.531", "B -1.9 -0.537", "B -1.9 -0.537", "B -0.6 -0.462", "B -0.6 -0.462", "B 0.6 0.462", "B 0.6 0.462", "B 1.9 0.537", "B 1.9 0.538", "B 3.1 0.531", "B 3.1 0.531", "B 4.4 0.531", "B 4.4 0.531"]}, "bonds_and_charges": {"about": "An ion's neighbours are the counter-ions within 1.27 times the mean of its three shortest bonds.", "in_a_domain": {"B": {"ions_by_number_of_neighbours": {"4": 2}, "shortest_mean_longest_bond_Å": [1.533, 1.544, 1.576], "least_and_most_Bader_charge": [2.28, 2.28]}, "N": {"least_and_most_Bader_charge": [-2.28, -2.28]}}, "within_2.9_Å_of_the_wall": {"B": {"ions_by_number_of_neighbours": {"4": 8}, "shortest_mean_longest_bond_Å": [1.501, 1.535, 1.569], "least_and_most_Bader_charge": [2.28, 2.29]}, "N": {"least_and_most_Bader_charge": [-2.3, -2.28]}}, "the_same_at_the_top_of_the_step": {"B": {"ions_by_number_of_neighbours": {"3": 1, "4": 9}, "shortest_mean_longest_bond_Å": [1.466, 1.531, 1.611], "least_and_most_Bader_charge": [2.28, 2.3]}, "N": {"least_and_most_Bader_charge": [-2.33, -2.24]}}}, "step": {"wall's_area_in_the_cell_Å2": 18.2, "images'_energies_meV": [0, 163, 727, 1137, 844, 1137, 733, 152, 0], "share_of_the_step's_dipole_by_formal_charges": [0.0, 0.06, 0.17, 0.32, 0.5, 0.68, 0.83, 0.94, 1.0], "furthest_move": "B, by 0.68 Å", "order": "The cell's 2 moving rows go one after another.", "field_that_would_tilt_every_image_below_the_start_to_first_order_MV_per_cm": 68.0}}, "in_r²SCAN": {"lattice_Å": {"a": 2.493, "c": 4.217}, "tensile_stress_GPa": {"a": -24.2, "c": 0.0}, "change_of_polarisation_as_the_wall_passes_by_Berry_phases_µC_per_cm2": 439.2}, "in_PBEsol": {"lattice_Å": {"a": 2.49, "c": 4.213}, "tensile_stress_GPa": {"a": -23.7, "c": 0.0}, "change_of_polarisation_as_the_wall_passes_by_Berry_phases_µC_per_cm2": 441.7}, "band_edges": {"about": "On the k-mesh, with the potentials lined up in the middles of the domains.", "r²SCAN+rVV10": {"gap_of_a_single_domain_eV": 5.495, "gap_of_the_cell_with_walls_eV": 5.471, "shifts_of_its_valence_and_conduction_edges_eV": [-0.03, -0.05]}, "HSE06": {"gap_of_a_single_domain_eV": 6.322, "gap_of_the_cell_with_walls_eV": 6.308, "shifts_of_its_valence_and_conduction_edges_eV": [-0.03, -0.04]}}, "structure_in_r²SCAN+rVV10": {"about": "The atoms within 5.5 Å of the plane where the domains were joined, in Å.", "cell": [[4.214, 0.0, 0.0], [0.0, 4.315, 0.0], [0.0, 2.157, 18.727]], "atoms": ["B -0.346 3.523 -4.368", "B 1.761 0.649 -4.368", "N 0.185 0.647 -4.368", "N 2.292 3.525 -4.368", "B -0.346 1.367 -3.123", "B 1.761 2.806 -3.123", "N 0.184 2.806 -3.123", "N 2.291 1.367 -3.123", "B -0.347 3.527 -1.872", "B 1.760 0.645 -1.872", "N 0.190 0.643 -1.874", "N 2.297 3.529 -1.874", "B -0.349 1.389 -0.661", "B 1.758 2.783 -0.661", "N 0.195 2.788 -0.661", "N 2.302 1.384 -0.661", "B 0.335 3.547 0.667", "B 2.442 0.626 0.667", "N -0.208 0.631 0.666", "N 1.899 3.542 0.666", "B 0.334 1.370 1.878", "B 2.441 2.802 1.878", "N -0.204 2.800 1.879", "N 1.903 1.372 1.879", "B 0.332 3.524 3.128", "B 2.439 0.648 3.128", "N -0.198 0.648 3.128", "N 1.909 3.524 3.128", "B 0.333 1.367 4.373", "B 2.440 2.806 4.373", "N -0.198 2.805 4.372", "N 1.909 1.367 4.372"]}, "run_times": ["r²SCAN+rVV10 relaxation of the unit cell in our DFT code, with starts or steps proposed by the learned potential PET-MAD, and its Berry phases, 2 runs (4 atoms): 26 to 35 s each on 8 vCPUs (AMD EPYC).", "r²SCAN+rVV10 relaxations and elastic bands of a clean wall in our DFT code, with starts or steps proposed by the learned potential PET-MAD (60 atoms): 525 s on 16 vCPUs (AMD EPYC).", "r²SCAN+rVV10 single points in our DFT code, with a search for lower electronic states (60 atoms): 33 s on 16 vCPUs (AMD EPYC).", "LDA relaxation of the unit cell in our DFT code, with starts or steps proposed by the learned potential PET-MAD, and its Berry phases, 2 runs (4 atoms): 17 to 23 s each on 8 vCPUs (AMD EPYC).", "LDA single points in our DFT code, with a search for lower electronic states (60 atoms): 15 s on 16 vCPUs (AMD EPYC).", "HSE06 relaxation of the unit cell in our DFT code, with starts or steps proposed by the learned potential PET-MAD, 2 runs (4 atoms): 23 s each on 8 vCPUs (AMD EPYC).", "HSE06 single points in our DFT code, with a search for lower electronic states (60 atoms): 16 s on one H200.", "r²SCAN relaxation of the unit cell in our DFT code, with starts or steps proposed by the learned potential PET-MAD, and its Berry phases, 2 runs (4 atoms): 27 to 36 s each on 8 vCPUs (AMD EPYC).", "r²SCAN relaxations and elastic bands of a clean wall in our DFT code, with starts or steps proposed by the learned potential PET-MAD (60 atoms): 779 s on 16 vCPUs (AMD EPYC).", "r²SCAN single points in our DFT code, with a search for lower electronic states (60 atoms): 12 s on 16 vCPUs (AMD EPYC).", "PBEsol relaxation of the unit cell in our DFT code, with starts or steps proposed by the learned potential PET-MAD, and its Berry phases, 2 runs (4 atoms): 21 to 28 s each on 8 vCPUs (AMD EPYC).", "PBEsol relaxations and elastic bands of a clean wall in our DFT code, with starts or steps proposed by the learned potential PET-MAD (60 atoms): 512 s on 16 vCPUs (AMD EPYC).", "PBEsol single points in our DFT code, with a search for lower electronic states (60 atoms): 16 s on 16 vCPUs (AMD EPYC)."]}